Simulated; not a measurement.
{"film": "amorphous In–Ga–Zn oxide (In:Ga:Zn = 1:1:2)", "defect": "one F in place of an O", "series": "F atoms in place of O in amorphous In–Ga–Zn oxide (In:Ga:Zn = 1:1:2), from site to site", "method": "Plane-wave PAW DFT in our DFT code, at the one k-point (¼, ¼, ¼) and at the film's own fixed lattice. r²SCAN found the structures, with the middle of a smooth cutoff at 330 eV in the searches and then at 540 eV. HSE06, DD-PBE0 and HISS are single points at those structures, at 510 eV. DD-PBE0 has 1/ε∞ = 0.28 of exact exchange, by the film's calculated ε∞, and HISS is a double range-separated hybrid. An even number of electrons was relaxed without spin, and then tested for a lower magnetic state in r²SCAN, but not in the hybrids. \"HSE06, relaxed\" is no single point, but has each structure converged again in HSE06. At each charge DFT relaxed starting structures about the site. Where a first round of those gave a form of the wanted sort, with an even number of electrons, a learned potential proposed more. The lowest form of that sort was taken, which needn't be the lowest in the cell. Where hops were searched, it then settled, step by step, into any lower minimum that it reaches with its charge kept, either over less than 0.2 eV or, if that minimum is no hop away, by a way no higher than its lowest hop. The film wasn't annealed about it. At +1 it's the ion F⁻ at the chosen O's site, or within 2.5 Å of it. At −1, r²SCAN searched for a form that traps two further electrons on metals, of which one lies within 4.2 Å of that site or of the ion. Where there is none, or the level (+1/−1) lies over the conduction edge, it's a shallow donor as far as this search shows, and any such trap is at most metastable. Its starts had the ion at or beside its site, so that form and level are for an ion that has had no time to diffuse away. Parting into a neutral vacancy and a distant ion is often lower, and is estimated apart, where both were calculated. That adds the vacancy's formation energy to that of the added ion that is its cell's lowest in r²SCAN, with no interaction or barrier. Charge 0 wasn't searched, since all three traps of one electron that we tested gave it to the band in a larger cell. A formation energy has the Fermi level at the same method's conduction edge, counts F from ½F₂ and O from ½O₂ at rest, and has Kumagai and Oba's correction for a charge's images. A level (q/q′) is the Fermi level at which those charges' lowest forms tie. Unless they say otherwise, levels are counted from the same method's conduction edge in the perfect cell, with its atoms at rest, so a positive one is in the band. The valence edge is that cell's highest filled level, and a level under it means that the holes would rather be in the band. Two charges' forms may lie at different places, and what is calculated from both then includes the energy of that move. The edges are from a 2×2×2 mesh through Γ. Electrons that spread over more than a quarter of the atoms are the band's, and give no value. Atoms' charges and spins, lengths and harmonic wavenumbers are r²SCAN's, the last with all but the defect's own atoms held. A free energy adds the ideal gases, those atoms' modes and an O₂'s spin states, less the chosen O's three modes for each O of the film that those atoms include or replace, and no other change in the film's vibrations or edges. To see whether the glass itself had relaxed, each of r²SCAN's forms was undone and relaxed, which can miss a gain. A form one hop away wasn't, and may include one. It's the end of a hop that was recorded, and others may end lower. In, Ga and Zn count as bonded to O, F or N within 2.65, 2.35 and 2.5 Å, and to Cl within 0.35 more. Two anions are bonded within 2.1 Å, or 2.3 with Cl. A metal's count of O leaves out an added O₂. Its bond to O is broken or made if it passes that length by 0.15 Å on both sides. Coordinates are in Å from the middle of the defect's anions, or from the O that has most of a lone hole, as are a form's distances to the chosen site and to other forms. The film's change leaves out any atom that is added or taken out, with its bonds.", "film's_making": "The film is modelled by 8 cubic, periodic and stoichiometric cells of 162 atoms, with no surface and no hydrogen of their own. A learned potential cooled each from a melt, at 30 K/ps from 1,900 to 700 K, at no pressure. Most compositions were cooled more slowly, but those like this one then tend to crystallise. r²SCAN relaxed the cells to zero pressure, though a cube keeps a shear stress of about 1 GPa, and aged them: it put a vacancy (neutral, and +2) or a proton at each O, or a hydride beside each metal atom, relaxed, undid that and relaxed again, and kept any form that was over 0.04 eV lower with no O–O or metal–metal bond. A wider search can still find lower ones. A sputtered or ALD film isn't made so, and its structure may differ.", "known_errors": "At 30 sites of ten such defects in three compositions, r²SCAN's search was repeated with up to twice the starts and other random shakes. Of their 55 forms, 51 kept their energy within 0.05 eV. The other four differed by 0.3 to 0.5 eV (20 to 35% of r²SCAN's mean gap), two each way, so a search can miss a lower form. The two that fell were among the five traps beside F or Cl, so the level (+1/−1) may well be too high, there by 0.15 eV. In cells four times as large, relaxed again in r²SCAN at the lower cutoff and with no new search, 55 formation energies moved by 0.13 eV, and 39 levels by 0.12 (root mean squares; both about 9% of that gap). Those of charged added O, of two holes and of two trapped electrons moved by up to 0.5. At the same structures, 16 r²SCAN levels differed in VASP by 0.04 eV, and 47 formation energies by 0.08 (root mean squares; 3 and 6% of that gap). From each method's conduction edge, 27 two-electron levels of added O, and of N, F or Cl in an O's place, lay on average 0.60 eV higher in r²SCAN than in the RPA with G₀W₀'s edge, and 0.42 higher in HSE06 (20 and 14% of G₀W₀'s gap). DD-PBE0's and HISS's differed from the RPA's by 2 and 4% of it (root mean squares).", "lab_check": "No energy or level of this defect in an amorphous film was compared with a measurement, so those and their trends with composition are unchecked. In crystals, the enthalpies of making ZnF₂ and GaF₃ from their metals' oxides and F₂, with O₂ given off, were compared with measured ones, at 298 K and with r²SCAN's harmonic modes. HSE06's were 2.5% off (0.05 eV for each F; a root mean square), within our bar of 0.2 eV, r²SCAN's and DD-PBE0's 3%, and HISS's 6%. In crystalline In₂O₃ and ZnO, r²SCAN's search found no form that traps further electrons. That agrees with measured films of In₂O₃ and (Mg,Zn)O, in which F is a shallow donor, though most of their F gives no carrier. HSE06's gap of amorphous InGaZnO₄ is 21% under measured ones, and DD-PBE0's and HISS's are 8 to 9% over.", "cell": {"atoms": "In18 Ga18 Zn36 O90", "side_Å": 12.73, "film's_density_g/cm³": 5.67}, "site": "cell 8, site 79 (Ga2Zn), an O that was chosen at random, apart from its cell's others", "that_O_in_the_perfect_film": {"its_metals_(and_how_many_O_each_has)": "Ga at 1.86 Å (4 O), Ga at 1.88 Å (4 O), Zn at 1.99 Å (4 O)", "Bader_charge_e": -1.32, "electron's_potential_energy_over_the_mean_at_O_eV": -0.26, "atoms_within_3.5_Å_of_it_xyz": "O 0.00 0.00 0.00; Ga 1.30 1.32 -0.13; Ga -0.47 -1.09 -1.46; Zn -1.00 -0.26 1.69; O 0.70 -0.29 -2.73; O 0.19 -2.75 -1.09; O 0.74 2.55 -1.35; O 2.91 0.64 -0.73; O 0.21 0.29 3.05; O -2.59 0.99 1.48; O -2.32 -1.28 -1.70; O -2.02 -1.87 1.59; Zn 2.40 -0.88 -1.94; O 1.90 2.25 1.36; Zn 1.48 -2.94 0.39"}, "cell's_gap_eV": {"r²SCAN": 1.32, "HSE06": 2.43, "DD-PBE0": 3.41, "HISS": 3.34, "HSE06, relaxed": 2.46}, "calculated_static_permittivity_in_the_correction": 11.5, "charges": [{"charge": "+1", "starting_structures": "24", "it_is": "a fluoride ion", "its_anions": [{"atom": "F", "its_metals_(and_how_many_O_each_has)": "Ga at 1.87 Å (3 O), Zn at 2.07 Å (3 O)", "Bader_charge_e": -0.79}], "from_the_chosen_site_Å": 0.81, "film's_change": {"furthest_move": "Ga by 1.07 Å", "move_over_0.5_Å": "1 Ga, 3 O and 1 Zn", "bonds_broken": "2 Zn–O", "bonds_made": "1 Ga–O and 2 Zn–O"}, "atoms_within_3.5_Å_xyz": "F 0.00 0.00 0.00; Ga 1.09 1.32 -0.75; Zn -1.43 -0.32 1.46; O 1.67 2.17 0.74; O 2.53 0.49 -1.49; O 0.22 2.25 -1.99; O -0.45 0.48 2.96; Ga 0.80 1.84 2.31; O -2.89 0.87 0.86; Zn 1.03 -3.01 -0.45; O -2.37 -1.92 1.10; O 0.15 -2.98 1.28; Zn 1.90 -1.02 -2.65; O -0.24 -2.81 -2.04", "its_own_atoms'_wavenumbers_cm⁻¹": [469, 195, 145], "formation_energy_eV": {"r²SCAN": -0.96, "HSE06": -0.74, "DD-PBE0": -0.34, "HISS": -0.38, "HSE06, relaxed": -0.71}, "of_which_the_images'_correction_in_r²SCAN_eV": 0.12, "to_add_for_a_free_energy_eV": {"against": "1 bar of F₂ and 0.2 bar of O₂", "100 °C": -0.08}}, {"charge": "−1", "starting_structures": "47, of which 26 shared their charge with a band, or had no bond to hold it", "it_is": "a fluoride ion, with two electrons trapped near it", "its_anions": [{"atom": "F", "its_metals_(and_how_many_O_each_has)": "Ga at 1.94 Å (4 O), In at 2.22 Å (4 O)", "Bader_charge_e": -0.8}], "trapped_electrons": {"of_the_highest_filled_level": "Ga with 3 O has 22% (and gains 0.71 e), Zn with 2 O has 22% (and gains 0.48 e)", "closest_of_those_metals": "Ga–Zn at 2.54 Å, against 3.34 in the perfect film"}, "from_the_chosen_site_Å": 1.81, "film's_change": {"furthest_move": "O by 1.06 Å", "move_over_0.5_Å": "6 O and 2 Ga", "bonds_broken": "4 Zn–O", "bonds_made": "2 In–O, 1 Ga–O and 2 Zn–O"}, "atoms_within_3.5_Å_xyz": "F 0.00 0.00 0.00; Ga 0.38 -1.61 -1.01; In -2.21 0.03 0.22; O -1.48 -1.86 -0.54; O 1.93 -0.58 -1.65; Zn 0.41 -0.29 2.57; O -1.73 2.06 0.44; Zn 1.89 1.39 -1.67; O 1.97 2.15 0.13; Ga 2.37 0.91 1.48; O -1.31 0.75 2.74; O 1.29 -2.86 0.04; O 0.30 2.13 -2.45; Zn -1.42 1.40 -2.59; O -0.65 -1.92 2.85", "its_own_atoms'_wavenumbers_cm⁻¹": [404, 344, 121], "trapped_electrons'_Kohn–Sham_level_from_the_conduction_edge_eV": {"r²SCAN": -0.8, "HSE06": -1.47, "DD-PBE0": -2.36, "HISS": -2.04, "HSE06, relaxed": -1.49}, "formation_energy_eV": {"r²SCAN": 0.49, "HSE06": 0.47, "DD-PBE0": 0.08, "HISS": 0.37, "HSE06, relaxed": 0.42}, "of_which_the_images'_correction_in_r²SCAN_eV": 0.1, "to_add_for_a_free_energy_eV": {"against": "1 bar of F₂ and 0.2 bar of O₂"}}], "between_the_charges'_forms_in_r²SCAN_Å": {"+1 and −1": 2.6}, "levels_from_the_conduction_edge_eV": {"(+1/−1)": {"r²SCAN": 0.73, "HSE06": 0.6, "DD-PBE0": 0.21, "HISS": 0.38, "HSE06, relaxed": 0.57}}, "stablest_of_these_charges_at_the_conduction_edge,_before_any_hop": {"r²SCAN": "+1", "HSE06": "+1", "DD-PBE0": "+1", "HISS": "+1", "HSE06, relaxed": "+1"}, "those_methods_agree_on_it": true, "formation_energy_of_this_site's_bare_vacancy,_before_any_settling_elsewhere,_by_charge_eV": {"+2": {"r²SCAN": 3.99, "HSE06": 4.38, "DD-PBE0": 5.27, "HISS": 5.51, "HSE06, relaxed": 4.43}, "0": {"r²SCAN": 3.83, "HSE06": 3.69, "DD-PBE0": 3.74, "HISS": 4.01, "HSE06, relaxed": 3.69}}, "energy_of_filling_it_from_½F₂,_with_electrons_at_the_conduction_edge_eV": {"from charge 0 to +1": {"r²SCAN": -4.79, "HSE06": -4.44, "DD-PBE0": -4.08, "HISS": -4.4, "HSE06, relaxed": -4.4}, "from charge +2 to +1": {"r²SCAN": -4.96, "HSE06": -5.12, "DD-PBE0": -5.61, "HISS": -5.89, "HSE06, relaxed": -5.14}}, "if_it_parts_into_that_vacancy_and_a_distant_ion": {"added_ions_compared_in_this_cell": 2, "formation_energy_of_the_lowest_at_−1_eV": {"r²SCAN": -3.32, "HSE06": -3.23, "DD-PBE0": -3.68, "HISS": -3.79, "HSE06, relaxed": -3.27}, "its_sum_with_the_neutral_vacancy's_eV": {"r²SCAN": 0.51, "HSE06": 0.47, "DD-PBE0": 0.06, "HISS": 0.23, "HSE06, relaxed": 0.43}, "that_sum_over_the_searched_form_at_−1_eV": {"r²SCAN": 0.02, "HSE06": 0.0, "DD-PBE0": -0.02, "HISS": -0.14, "HSE06, relaxed": 0.01}, "level_(+1/−1)_with_that_sum,_from_the_conduction_edge_eV": {"r²SCAN": 0.74, "HSE06": 0.6, "DD-PBE0": 0.2, "HISS": 0.31, "HSE06, relaxed": 0.57}}, "notes": ["At charge −1 the ion lies 1.8 Å from its site, so that form may be better seen as an added ion near a neutral vacancy.", "At charge −1, the film doesn't go back once the defect is undone, but in r²SCAN stays 0.16 eV over where it began.", "In r²SCAN, HSE06, DD-PBE0, HISS and relaxed HSE06 it's a shallow donor here, unless the ion can leave its site behind, and this form at −1 is at most metastable."], "note_on_the_runs": "A run of rough relaxations has up to four, with the time of all and the steps of the longest.", "run_times": ["rough r²SCAN relaxations of a search, in our DFT code, 36 runs (162 atoms): 61 to 3,253 s each on 4 vCPUs (AMD EPYC, Intel Xeon).", "relaxations with a learned potential, and not DFT (162 atoms): 6 s on one shared H100.", "r²SCAN relaxation and single point, in our DFT code, 4 runs (162 atoms): 143 to 403 s each on 8 vCPUs (AMD EPYC, Intel Xeon).", "single points in HSE06, DD-PBE0, HISS, with the search for lower states, in our DFT code, 2 runs (162 atoms): 40 to 54 s each on one H100.", "HSE06 relaxation and single point, in our DFT code, 2 runs (162 atoms): 23 to 37 s each on one H100.", "r²SCAN force constants by finite differences, in our DFT code, 3 runs (162 atoms): 189 to 485 s each on 8 vCPUs (AMD EPYC, Intel Xeon).", "the molecule F₂ in each method, with its modes, in our DFT code (2 atoms): 385 s on 8 vCPUs (Intel Xeon).", "the molecule O₂ in each method, in our DFT code (2 atoms): 54 s on one H200.", "rough r²SCAN relaxations of a search, in our DFT code (162 atoms): 45 s on 8 vCPUs (AMD EPYC).", "single points in HSE06, DD-PBE0, HISS, with the search for lower states, in our DFT code (162 atoms): 41 s on one H200.", "HSE06 relaxation and single point, in our DFT code (162 atoms): 23 s on one H200.", "single points in r²SCAN, HSE06, DD-PBE0, HISS, with the search for lower states, in our DFT code (162 atoms): 154 s on one H200.", "single points in HSE06, with the search for lower states, in our DFT code (162 atoms): 38 s on one H200."]}